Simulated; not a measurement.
{"formula": "Hg2P2Se6", "space_group": "C2/c", "property": "effective masses", "method": {"name": "r²SCAN+rVV10 without spin–orbit coupling or phonons, as the bare bands' conductivity masses, averaged over each edge's carriers at 300 K", "program": "The DFT code and BoltzTraP2 26.3.1", "known_error": "In our tests against HSE06 with spin–orbit coupling, r²SCAN's mean masses were 8% off for the electrons of 12 semiconductors and 13% off for the holes of nine, which were mostly too light."}, "notes": ["The layers lie in the ab plane.", "A carrier's mass is the harmonic mean over directions.", "The distance to the next band is the least at one k-point, among the states within 0.1 eV of the edge.", "Spin–orbit coupling on its heavy atoms can change the masses markedly.", "Coordinates of k are in the reciprocal axes of the conventional cell.", "The remaining notes are on the crystal's structure and ground state.", "The gap in r²SCAN+rVV10 is typically 20 to 30% too narrow, by our tests."], "values": {"electron_mass_mₑ": 0.4, "electron_masses_by_direction_mₑ": {"at 4° from a": 0.27, "along b": 0.52, "at 4° from the normal to the ab plane": 0.55}, "electron_mass_within_layers_mₑ": 0.35, "electron_density_of_states_mass_mₑ": 0.54, "effective_density_of_conduction_states_at_300_K_per_cm3": 1e+19, "conduction_bottom_at": "near k = (0, 0.09, 0)", "distance_to_the_next_conduction_band_eV": 0.17, "hole_mass_mₑ": 1.2, "hole_masses_by_direction_mₑ": {"at 2° from the normal to the bc plane": 0.88, "along b": 1.4, "at 2° from c": 1.8}, "hole_mass_within_layers_mₑ": 1.1, "hole_density_of_states_mass_mₑ": 2.1, "effective_density_of_valence_states_at_300_K_per_cm3": 7.6e+19, "valence_top_at": "near k = (0.08, 0, 0.01)", "distance_to_the_next_valence_band_eV": 0.0}, "structure": {"cell": {"a": 6.572, "b": 11.445, "c": 13.691, "beta": 98.28}, "sites": [["Hg", "8f", 0.1765, 0.0918, 0.4393], ["P", "8f", 0.206, 0.2339, 0.9168], ["Se", "8f", 0.1188, 0.4186, 0.1227], ["Se", "8f", 0.1279, 0.1996, 0.6124], ["Se", "8f", 0.2142, 0.1096, 0.1583]], "relaxed_in": "r²SCAN+rVV10", "starting_structure": "a measured one from the Crystallography Open Database"}, "ground_state": {"method": "r²SCAN+rVV10", "program": "dft", "energy_above_hull_meV_per_atom": 0, "magnetic_order": "none"}, "run_times": {"this_property": ["r²SCAN+rVV10 single point with band energies, 6 runs (20 atoms, 24 k-points): from 16 s (bands at 39 k-points) to 58 s (bands at 320 k-points) on 16 vCPUs (AMD EPYC), summing to 4.6 min.", "r²SCAN+rVV10 single point with band energies (20 atoms, 24 k-points, bands at 2 k-points): 21 s on 4 vCPUs (AMD EPYC).", "BoltzTraP2, band interpolation and Boltzmann transport (20 atoms, 8 bands, 791 irreducible k-points): 24 s on 4 vCPUs (AMD EPYC).", "Together these used 77 vCPU-minutes."]}}